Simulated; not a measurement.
{"formula": "Rb2TiI4F2", "space_group": "C2/m", "property": "electric field gradients and quadrupole couplings", "method": {"name": "r²SCAN+rVV10", "program": "dft", "known_error": "In our tests on 74 crystals, 83 quadrupole couplings of various elements lay typically 10% from the measured ones, and within 25% four times in five, though small ones can be far off."}, "notes": ["The gradients are for atoms at rest. Vzz is the tensor's principal value of largest size. A coupling is the size of eQVzz/h, for the isotope's tabulated quadrupole moment Q (Stone, IAEA, INDC(NDS)-0833, 2021).", "Spin–orbit coupling is left out, which can move the gradients at and beside I. In our tests it moved some heavy elements' by next to nothing, and Bi's in Bi₂Se₃ by over half."], "caution": "The crystal's structure or ground state is in some doubt; see the notes after the results.", "structure": {"cell": {"a": 12.287, "b": 8.029, "c": 6.425, "beta": 102.3}, "sites": [["Rb", "4i", 0.3407, 0, 0.1745], ["Ti", "2a", 0, 0, 0], ["I", "8j", 0.104, 0.2452, 0.2802], ["F", "4i", 0.1221, 0, 0.881]], "relaxed_in": "r²SCAN+rVV10", "starting_structure": "a calculated one from the Alexandria database"}, "values": {"sites": {"Rb": {"Vzz_1e21_V_per_m2": -1.82, "asymmetry": 0.42, "isotope": "87Rb", "quadrupole_coupling_size_MHz": 5.88, "highest_NQR_line_MHz": 3.02}, "Ti": {"Vzz_1e21_V_per_m2": -13.0, "asymmetry": 0.01, "isotope": "49Ti", "quadrupole_coupling_size_MHz": 77.6, "highest_NQR_line_MHz": 16.6}, "I": {"Vzz_1e21_V_per_m2": 30.8, "asymmetry": 0.2, "Vzz_axis": "towards a neighbouring Ti", "isotope": "127I", "quadrupole_coupling_size_MHz": 513, "highest_NQR_line_MHz": 153}, "F": {"Vzz_1e21_V_per_m2": 2.1, "asymmetry": 0.05}}}, "ground_state": {"method": "r²SCAN+rVV10", "program": "dft", "energy_above_hull_meV_per_atom": 48, "magnetic_order": "none"}, "notes_on_the_results": {"notes": ["By Löwdin's projections, I's p orbital along the axis of Vzz holds 1.67 electrons, and the two across it 1.89 each on average. These counts move charge from anions to cations, so they compare only between sites with like neighbours, and to about 0.03 electron. In our tests such counts followed large changes of a gradient, but not always those of about 10%.", "The remaining notes are on the crystal's structure and ground state.", "The crystal's strongest bonds, judged by their lengths, formed layers before its relaxation, and now form a three-dimensional network.", "At its size, the gap in r²SCAN+rVV10 is typically 20 to 40% too narrow, by our tests, and can be under half the real one."]}, "run_times": {"this_property": ["r²SCAN+rVV10 single point with electric field gradients (9 atoms, 135 k-points): 34 s on 4 vCPUs (Intel Xeon).", "r²SCAN+rVV10 single point (9 atoms, 135 k-points): 41 s on 4 vCPUs (Intel Xeon).", "Together these used 5.0 vCPU-minutes."]}}